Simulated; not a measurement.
{"title": "H₂S(g) → SH* + H*, at two bonded surface atoms (bare Al and bare Sb) on AlSb(110)", "sort": "dissociative adsorption", "process": "epitaxy on AlSb from the vapour, or its doping, pretreatment or contamination", "equation": "H₂S(g) → SH* + H*", "surface": "AlSb(110): unreconstructed, and the face of cleavage rather than the usual one of growth. It is clean. The site is two bonded surface atoms (Al and Sb), which are bare. In the equation, * marks a group on the surface.", "molecules": ["hydrogen sulfide"], "series": [{"series": "dissociative adsorption, as the crystal changes (reaction: H₂S(g) → SH* + H*; face: (110); cover of the other sites: none; site: two bonded surface atoms)", "what_changes": "the crystal", "here": "AlSb, at two bonded surface atoms (bare Al and bare Sb)"}, {"series": "dissociative adsorption, as the reaction changes (crystal: AlSb; face: (110); cover of the other sites: none; at two bonded surface atoms (bare Al and bare Sb))", "what_changes": "the reaction", "here": "H₂S(g) → SH* + H*"}], "method": {"slab": "The slab has 5 atomic layers, and was built at the bulk's r²SCAN+rVV10 lattice constants. Its lowest layer is held, as is the underside's ending of H. The top's reconstruction and cover were chosen, and weren't tested against others. For this record DFT relaxed all but the 24 held atoms of the slab's 72 (Al₃₀Sb₃₀H₁₂), in a periodic cell of 13.06 by 12.32 Å at 90° (1.61 nm²) that is 25 Å high.", "dft": "Plane-wave PAW DFT in our DFT code, with a cutoff of 510 eV (around which the plane waves fade out), a 2×2 mesh of k-points shifted from Γ by 0.5 and 0.5 of a step, Gaussian smearing of 0.02 eV and a dipole correction. Each gas is one molecule in a box, at the same cutoff. Structures were converged on r²SCAN+rVV10's own forces, to 0.03 eV/Å unless a doubt says otherwise, by our optimiser, in which a learned potential only chooses the next point. Each energy is then a single point with a search for lower electronic states, magnetic ones included. The values in HSE06-D3(BJ), rev-vdW-DF2, RPBE and ωB97M-V are such single points on r²SCAN+rVV10's structures, and not those methods' own minima or saddles. RPBE has no dispersion term, so can put a state that dispersion binds, as it does a large adsorbed molecule, far too high.", "search": "Paths were searched with the potential PET-MAD (PET-MAD-S 1.6, learned from r²SCAN without spin), with D3(BJ) added. From 2 choices of reacting atoms it relaxed 97 poses with the bonds half made, tried to climb from 16 of them to saddles, and drove the bonds from 10 other starts, and found 9 paths, repeats included. The choices were of these sorts: SH goes to the Al atom and H to the Sb atom; SH goes to the Sb atom and H to the Al atom. 2 of the lowest paths were then tried in DFT. The record gives one that runs downhill from the gas if there is one, and otherwise the lowest, preferring those without side reactions. Each saddle has a negative curvature in DFT, and was followed down on both sides. A lower path, or another reaction altogether, may exist. Any barrier between the gas and the path's start wasn't searched for in DFT.", "zero_point_terms": "They are harmonic, from the vibrations of 9 atoms at and around the reacting bonds, with all the others held. Each is for r²SCAN+rVV10's own states, and needn't suit a method whose value is between others.", "warnings": "The optimiser's points go through the program's interface for dynamics, which can warn of a trajectory's energy whenever the search jumps to an unrelated structure. A real change of electronic state at a given structure shows against its single point, and is then listed as a doubt."}, "known_errors": ["This sort of step missed our check against measurements. Against 3 measured activation energies of hydrides' and HCl's sticking on Si(001) and Ge(001), with zero-point terms added and the lowest of our mechanisms for each, r²SCAN+rVV10 was off by 0.33 eV on average (98% of their mean size), and too low in each. On the same structures the error was 0.26 eV (77%) in HSE06-D3(BJ), 0.21 eV (62%) in rev-vdW-DF2, 0.19 eV (57%) in RPBE. An apparent activation energy of sticking is only a rough measure of the saddle's energy from the gas.", "In 94 random steps of this kind, a second search with two to four times the tries found a path more than 0.1 eV lower, or one with no barrier, in 6, where barriers averaged 1.0 eV. Six slower ones hadn't ended, and neither search can find a mechanism that wasn't among its routes.", "On our structures, mostly of non-metals, VASP's single points repeated 133 of r²SCAN+rVV10's barriers to 0.008 eV on average (1% of their mean size), and 159 reaction energies to 0.012 eV (1%). A finer k-mesh moved such values by under 0.01 eV on average (under 1%), and by 0.17 eV at most.", "Energies are electronic ones, extrapolated to no smearing, with no zero-point, thermal or entropy terms and no spin–orbit coupling. They hold for this slab and coverage, and the slab's size wasn't varied for this case."], "reacting_bonds": {"site_and_mechanism": "SH goes to the Al atom and H to the Sb atom", "bonds_to_form": ["S73–Al8", "H74–Sb4"], "bonds_to_break": ["S73–H74"]}, "outcome": "One saddle was found on the path.", "values": [{"quantity": "barrier", "definition": "The energy of the saddle less that of the adsorbed complex. The path itself starts 0.11 eV above the latter, and no barrier between those two was calculated.", "eV": {"r²SCAN+rVV10": 0.86, "HSE06-D3(BJ)": 0.97, "rev-vdW-DF2": 0.8, "RPBE": 0.76, "ωB97M-V": 1.12}, "agreement": "The slab's 4 methods with dispersion span 0.32 eV, or 37% of r²SCAN+rVV10's value.", "zero_point_term_to_add_eV": {"r²SCAN+rVV10": -0.11}}, {"quantity": "saddle's energy from the gas", "definition": "The energy of the saddle less that of the reactants apart. It's negative where the saddle lies below the gas's level.", "eV": {"r²SCAN+rVV10": -0.13, "HSE06-D3(BJ)": -0.14, "rev-vdW-DF2": -0.09, "RPBE": 0.32, "ωB97M-V": 0.19}, "agreement": "The slab's 4 methods with dispersion disagree on the sign, and span 0.33 eV, or 254% of r²SCAN+rVV10's value. RPBE, without dispersion, has the opposite sign to r²SCAN+rVV10.", "zero_point_term_to_add_eV": {"r²SCAN+rVV10": -0.04}}, {"quantity": "reverse barrier", "definition": "The energy of the saddle less that of the path's end.", "eV": {"r²SCAN+rVV10": 0.68, "HSE06-D3(BJ)": 0.74, "rev-vdW-DF2": 0.64, "RPBE": 0.62, "ωB97M-V": 0.99}, "agreement": "The slab's 4 methods with dispersion span 0.35 eV, or 51% of r²SCAN+rVV10's value.", "zero_point_term_to_add_eV": {"r²SCAN+rVV10": -0.05}}, {"quantity": "adsorption energy", "definition": "The energy of the adsorbed complex less that of the reactants apart. It's negative where the gas binds, before it reacts. Only places near the reacting sites were searched.", "eV": {"r²SCAN+rVV10": -0.99, "HSE06-D3(BJ)": -1.1, "rev-vdW-DF2": -0.89, "RPBE": -0.45, "ωB97M-V": -0.93}, "agreement": "The slab's 4 methods with dispersion agree on the sign, and span 0.21 eV, or 21% of r²SCAN+rVV10's value. RPBE, without dispersion, has the same sign as r²SCAN+rVV10.", "zero_point_term_to_add_eV": {"r²SCAN+rVV10": 0.07}}, {"quantity": "reaction energy", "definition": "The energy of the path's end less that of the reactants apart. It's negative where the step releases energy. The product is the minimum in which this path ends, and may not be the lowest.", "eV": {"r²SCAN+rVV10": -0.81, "HSE06-D3(BJ)": -0.87, "rev-vdW-DF2": -0.74, "RPBE": -0.3, "ωB97M-V": -0.8}, "agreement": "The slab's 4 methods with dispersion agree on the sign, and span 0.13 eV, or 16% of r²SCAN+rVV10's value. RPBE, without dispersion, has the same sign as r²SCAN+rVV10.", "zero_point_term_to_add_eV": {"r²SCAN+rVV10": 0.01}}, {"quantity": "reaction energy to the lowest product found", "definition": "The same equation's energy, to the lowest product of a separate search over sites and conformers, which a learned potential proposed and DFT relaxed. No path to that product was calculated. This case's series take this value. Its route or site, before it relaxed: SH goes to the Al atom and H to the Sb atom. In it Sb4 is bonded to H74, Al7, Al16 and Al8; Al8 is bonded to S73, Sb5, Sb20 and Sb4; S73 is bonded to H75 and Al8; H74 is bonded to Sb4.", "eV": {"r²SCAN+rVV10": -1.14, "HSE06-D3(BJ)": -1.24, "rev-vdW-DF2": -1.01, "RPBE": -0.61, "ωB97M-V": -1.17}, "agreement": "The slab's 4 methods with dispersion agree on the sign, and span 0.23 eV, or 20% of r²SCAN+rVV10's value. RPBE, without dispersion, has the same sign as r²SCAN+rVV10."}], "rate_constants": {"about": "log₁₀ of rates in s⁻¹ over one saddle at one site, by harmonic transition-state theory. Each takes its method's energies, and r²SCAN+rVV10's quantum vibrations of the atoms that the zero-point terms cover, with those under 50 cm⁻¹ raised to that. The spread is that of the methods with dispersion. It isn't the whole error, since tunnelling, other paths, anharmonic motion and the other atoms' entropy are left out. None is given where a barrier is too low for the theory, or from a molecule that the method binds by under 3kT. They haven't been checked against measurements, and aren't rates of growth or etching.", "tables": [{"of": "From the gas over the saddle. It's for a free site and an ideal gas at 1 Torr, and holds while adsorbed molecules mostly desorb again. None is given where they would mostly fill the site.", "rates": [{"celsius": 400, "log10_per_second": {"r²SCAN+rVV10": 3.4, "HSE06-D3(BJ)": 3.5, "rev-vdW-DF2": 3.1, "RPBE": 0.1, "ωB97M-V": 1.0}, "spread_in_decades": 2.5}, {"celsius": 550, "log10_per_second": {"r²SCAN+rVV10": 3.3, "HSE06-D3(BJ)": 3.3, "rev-vdW-DF2": 3.1, "RPBE": 0.6, "ωB97M-V": 1.3}, "spread_in_decades": 2.0}, {"celsius": 700, "log10_per_second": {"r²SCAN+rVV10": 3.2, "HSE06-D3(BJ)": 3.3, "rev-vdW-DF2": 3.0, "RPBE": 0.9, "ωB97M-V": 1.6}, "spread_in_decades": 1.7}]}, {"of": "From the adsorbed complex over the saddle. The molecule can desorb instead, so this doesn't rank gases by how readily they react.", "rates": [{"celsius": 400, "log10_per_second": {"r²SCAN+rVV10": 7.2, "HSE06-D3(BJ)": 6.4, "rev-vdW-DF2": 7.7, "RPBE": 8.0, "ωB97M-V": 5.3}, "spread_in_decades": 2.4}, {"celsius": 550, "log10_per_second": {"r²SCAN+rVV10": 8.3, "HSE06-D3(BJ)": 7.7, "rev-vdW-DF2": 8.7, "RPBE": 8.9, "ωB97M-V": 6.7}, "spread_in_decades": 2.0}, {"celsius": 700, "log10_per_second": {"r²SCAN+rVV10": 9.1, "HSE06-D3(BJ)": 8.5, "rev-vdW-DF2": 9.4, "RPBE": 9.6, "ωB97M-V": 7.7}, "spread_in_decades": 1.7}]}, {"of": "Backwards from the path's end over the saddle.", "rates": [{"celsius": 400, "log10_per_second": {"r²SCAN+rVV10": 7.7, "HSE06-D3(BJ)": 7.3, "rev-vdW-DF2": 8.0, "RPBE": 8.1, "ωB97M-V": 5.4}, "spread_in_decades": 2.6}, {"celsius": 550, "log10_per_second": {"r²SCAN+rVV10": 8.6, "HSE06-D3(BJ)": 8.2, "rev-vdW-DF2": 8.8, "RPBE": 8.9, "ωB97M-V": 6.7}, "spread_in_decades": 2.1}, {"celsius": 700, "log10_per_second": {"r²SCAN+rVV10": 9.2, "HSE06-D3(BJ)": 8.9, "rev-vdW-DF2": 9.4, "RPBE": 9.5, "ωB97M-V": 7.6}, "spread_in_decades": 1.8}]}]}, "states": {"about": "All of these are r²SCAN+rVV10's, unless a key names another method. An atom's number is its place in the cell, and a bonded neighbour is any atom within about 1.3 times the sum of the covalent radii, which at a saddle can be a mere contact. Energies count from the surface before the step, with any arriving gas far away. An imaginary wavenumber is from DFT's curvature along a direction that the optimiser's model gave, so its size is a lower limit. Stiff vibrations are the harmonic ones above 1300 cm⁻¹, of the atoms around the reacting bonds alone. A slab's gap and edges are those of the whole thin slab at its k-points, surface states and underside included, so they aren't the material's own. Those points omit Γ, so they can overstate even the slab's gap, and serve only to compare states. Where a molecule has no bound empty level, its LUMO is a state of its box. The dipole is the whole cell's, and is positive where its positive end is on top.", "in_order": [{"state": "the surface before the step", "is": "a minimum", "bonded_neighbours_Å": {"Sb4": "Al7 2.64, Al8 2.64, Al16 2.68", "Al8": "Sb20 2.63, Sb5 2.64, Sb4 2.64"}, "bader_charges_e": {"Sb4": -1.59, "Al8": 1.65}, "gap_eV": {"r²SCAN+rVV10": 1.44, "HSE06-D3(BJ)": 1.76}, "band_edges_from_the_vacuum_eV": {"r²SCAN+rVV10": {"highest_filled": -5.35, "lowest_empty": -3.91}, "HSE06-D3(BJ)": {"highest_filled": -5.51, "lowest_empty": -3.74}}, "dipole_e_Å": 0.14}, {"state": "the arriving gas", "is": "a molecule of H₂S", "lengths_Å": {"S73–H74": 1.34}, "stiff_vibrations_per_cm": [2704, 2718], "bonded_neighbours_Å": {"S73": "H74 1.34, H75 1.34", "H74": "S73 1.34"}, "bader_charges_e": {"S73": 0.05, "H74": -0.03}, "homo_lumo_gap_eV": {"r²SCAN+rVV10": 6.17, "HSE06-D3(BJ)": 6.45}}, {"state": "the adsorbed complex", "is": "a minimum off the path, the lowest that was found with the gas whole, which may lie at another site", "energy_eV": -0.99, "lengths_Å": {"S73–H74": 1.37, "S73–Al8": 2.47, "H75–Sb11": 2.81}, "stiff_vibrations_per_cm": [2338, 2377], "bonded_neighbours_Å": {"Al8": "S73 2.47, Sb20 2.65, Sb5 2.67, Sb4 2.68", "Sb11": "Al2 2.64, Al3 2.65, Al23 2.70", "S73": "H74 1.37, H75 1.37, Al8 2.47", "H74": "S73 1.37", "H75": "S73 1.37"}, "bader_charges_e": {"Al8": 1.83, "Sb11": -1.62, "S73": -0.26, "H74": 0.07, "H75": 0.07, "sum over the atoms from the gas": -0.11}, "gap_eV": {"r²SCAN+rVV10": 1.48, "HSE06-D3(BJ)": 1.81}, "dipole_e_Å": 0.3}, {"state": "the path's start", "is": "a minimum", "energy_eV": -0.89, "lengths_Å": {"S73–Al8": 2.5, "H74–Sb4": 3.47, "S73–H74": 1.35}}, {"state": "the saddle", "is": "a saddle", "energy_eV": -0.13, "lengths_Å": {"S73–Al8": 2.31, "H74–Sb4": 1.97, "S73–H74": 1.85}, "angles_deg": {"H74–S73–Al8": 53, "S73–H74–Sb4": 171}, "imaginary_wavenumber_per_cm": 583, "stiff_vibrations_per_cm": [2534], "bonded_neighbours_Å": {"Sb4": "H74 1.97, Al7 2.66, Al16 2.70, Al8 2.97", "Al8": "H74 1.90, S73 2.31, Sb20 2.64, Sb5 2.64, Sb4 2.97", "S73": "H75 1.35, Al8 2.31", "H74": "Al8 1.90, Sb4 1.97"}, "bader_charges_e": {"Sb4": -1.09, "Al8": 1.9, "S73": -0.57, "H74": -0.23, "sum over the atoms from the gas": -0.78}, "gap_eV": {"r²SCAN+rVV10": 1.49, "HSE06-D3(BJ)": 1.82}, "dipole_e_Å": 0.07}, {"state": "the path's end", "is": "a minimum", "energy_eV": -0.81, "lengths_Å": {"S73–Al8": 2.2, "H74–Sb4": 1.78, "S73–H74": 3.29}, "stiff_vibrations_per_cm": [1660, 2580], "bonded_neighbours_Å": {"Sb4": "H74 1.78, Al7 2.65, Al16 2.70, Al8 3.31", "Al8": "H74 1.88, S73 2.20, Sb5 2.64, Sb20 2.65, Sb4 3.31", "S73": "H75 1.35, Al8 2.20", "H74": "Sb4 1.78, Al8 1.88"}, "bader_charges_e": {"Sb4": -0.69, "Al8": 2.02, "S73": -0.78, "H74": -0.52, "sum over the atoms from the gas": -1.32}, "gap_eV": {"r²SCAN+rVV10": 1.51, "HSE06-D3(BJ)": 1.84}, "dipole_e_Å": -0.02, "other_bonds_since_the_reactants": "Al8–H74 formed, and Sb4–Al8 parted"}]}, "structures": {"about": "Positions in Å of the reacting groups and the atoms that hold them, with the vacuum along +z. The slab is periodic in its plane, so two bonded atoms may be printed a cell apart. The minima and saddles are r²SCAN+rVV10's.", "the path's start": "Sb4 2.18 4.35 16.35; Sb5 6.51 4.35 16.37; Al7 0.00 5.60 15.59; Al8 4.35 5.84 15.85; Al16 2.17 3.05 14.03; Sb20 4.36 7.62 13.89; S73 4.38 7.40 17.81; H74 3.44 6.74 18.53; H75 3.47 8.34 17.37", "the saddle": "Sb4 2.10 4.26 16.39; Sb5 6.50 4.27 16.38; Al7 -0.07 5.58 15.61; Al8 4.51 5.95 15.92; Al16 2.23 3.07 13.97; Sb20 4.34 7.61 13.88; S73 4.15 7.09 17.90; H74 3.06 5.81 17.13; H75 3.33 8.02 17.37", "the path's end": "Sb4 2.06 4.29 16.31; Sb5 6.52 4.29 16.38; Al7 -0.12 5.59 15.56; Al8 4.75 6.22 16.10; Al16 2.13 2.99 13.95; Sb20 4.40 7.66 13.90; S73 4.41 7.24 18.02; H74 3.09 5.52 15.55; H75 3.59 8.19 17.52"}, "run_times": ["relaxations with the learned potential PET-MAD and D3(BJ) (72 atoms): 22 s on 8 vCPUs (AMD EPYC).", "search for the step's paths with the learned potential PET-MAD and D3(BJ) (75 atoms): 1,473 s on 16 vCPUs (Intel Xeon).", "r²SCAN+rVV10 relaxation in our DFT code, with the learned potential PET-MAD choosing the steps, 7 runs (72 to 75 atoms): 37 to 230 s each on 16 vCPUs (AMD EPYC, Intel Xeon).", "r²SCAN+rVV10 single point in our DFT code, with a search for lower electronic states, 10 runs (72 to 75 atoms): 86 to 249 s each on 16 vCPUs (AMD EPYC, AMD EPYC 9755, Intel Xeon).", "r²SCAN+rVV10 relaxation of a molecule in our DFT code, with the learned potential PET-MAD choosing the steps (3 atoms): 16 s on 8 vCPUs (AMD EPYC).", "r²SCAN+rVV10 single point of a molecule in our DFT code, with a search for lower electronic states (3 atoms): 17 s on 8 vCPUs (AMD EPYC).", "r²SCAN+rVV10 search for saddles and their ends in our DFT code, with the learned potential PET-MAD choosing the steps (75 atoms): 587 s on 16 vCPUs (Intel Xeon).", "search for the lowest product with the learned potential PET-MAD and D3(BJ) (75 atoms): 143 s on 16 vCPUs (Intel Xeon).", "rev-vdW-DF2 single point in our DFT code, with a search for lower electronic states, 2 runs (72 to 75 atoms): 134 to 172 s each on 16 vCPUs (AMD EPYC 9755, Intel Xeon).", "RPBE single point in our DFT code, with a search for lower electronic states, 2 runs (72 to 75 atoms): 71 to 97 s each on 16 vCPUs (Intel Xeon, Intel Xeon 6975P-C).", "HSE06-D3(BJ) single point in our DFT code, with a search for lower electronic states, 2 runs (72 to 75 atoms): 21 to 22 s each on one H100.", "ωB97M-V single point in our DFT code, with a search for lower electronic states, 2 runs (72 to 75 atoms): 57 to 59 s each on one H100.", "rev-vdW-DF2 single point of a molecule in our DFT code, with a search for lower electronic states (3 atoms): 11 s on 8 vCPUs (AMD EPYC).", "RPBE single point of a molecule in our DFT code, with a search for lower electronic states (3 atoms): 8 s on 8 vCPUs (AMD EPYC).", "HSE06-D3(BJ) single point of a molecule in our DFT code, with a search for lower electronic states (3 atoms): 14 s on 8 vCPUs (AMD EPYC).", "ωB97M-V single point of a molecule in our DFT code, with a search for lower electronic states (3 atoms): 28 s on 8 vCPUs (AMD EPYC).", "rev-vdW-DF2 single points on 3 structures in our DFT code, with a search for lower electronic states (75 atoms): 290 s on 16 vCPUs (AMD EPYC).", "RPBE single points on 3 structures in our DFT code, with a search for lower electronic states (75 atoms): 214 s on 16 vCPUs (AMD EPYC).", "HSE06-D3(BJ) single points on 3 structures in our DFT code, with a search for lower electronic states (75 atoms): 56 s on one H100.", "ωB97M-V single points on 3 structures in our DFT code, with a search for lower electronic states (75 atoms): 175 s on one H100.", "r²SCAN+rVV10 force constants by finite differences in our DFT code, 4 runs (72 to 75 atoms): 450 to 1,503 s each on 16 vCPUs (AMD EPYC, Intel Xeon).", "r²SCAN+rVV10 force constants by finite differences in our DFT code (3 atoms): 31 s on 8 vCPUs (AMD EPYC)."]}